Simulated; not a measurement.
{"formula": "Ti5FeRh4", "space_group": "P4/mmm", "property": "relaxed structure and formation energy", "method": {"name": "r²SCAN", "program": "dft", "known_error": "On magnetic metals in our tests, it missed measured formation enthalpies by 0.08 eV per atom and volumes by 2% on average. Its competing phases and elements may have used any of our builds. Put on one zero, their energies agreed within 0.13 meV per atom in nine of ten, but about one magnetic run in fifty ended in another state."}, "notes": ["A learned potential took the relaxation's first steps, and DFT finished it. No distortion of lower symmetry was looked for, except any that an order of spins or orbitals brings, so the crystal may be unstable against one.", "The hull is built from a list of measured and predicted phases of these elements, in the same method. Most of those were relaxed by a learned potential and then loosely by DFT, which in a few left the potential's cell as it was.", "In our tests the cohesive energies of 22 transition metals missed by 0.4 eV per atom on average, and a compound carries its elements' errors in proportion.", "The states at the Fermi level are averaged over about 0.1 eV.", "A label such as Ti1 counts that element's sites, in the structure's order.", "The formation energy is relative to ω-Ti (lower in r²SCAN than its usual form), ferromagnetic bcc Fe and fcc Rh.", "Our list of phases has no other structure of this formula, so none was compared.", "r²SCAN puts the magnetic metals Cr, Fe and Co too low in energy beside many of their compounds, so one that has been made can seem unstable, most of all where that element is among its competing phases. In our tests, the formation energies of CoSb, Co₂P, Zr₂Co, HfCo₂, FeGe, FeSi and Cr₃Si lay about 0.1 to 0.2 eV per atom above measured ones, but those of Pt's alloys with Cr or Fe (CrPt₃, FePt, FePt₃ and Fe₃Pt) lay about as far below.", "r²SCAN can give a metal moments that are too large, or that the real one lacks, and can choose the wrong order."], "values": {"formation_energy_eV_per_atom": -0.695, "energy_above_hull_meV_per_atom": 17, "cohesive_energy_eV_per_atom": 5.68, "band_gap_eV": 0.0, "states_at_fermi_level_per_eV_per_atom": 0.71, "unenhanced_sommerfeld_coefficient_mJ_per_K2_per_mol_of_atoms": 1.67, "density_g_per_cm3": 8.11, "volume_Å3_per_atom": 14.47, "magnetic_order": "ferrimagnetic", "kind_of_order_is_decided_in_this_method": true, "net_moment_μB_per_formula_unit": 0.14, "dimensions_of_bonding": 3, "is_polar": false, "nearest_neighbours_Å": {"Ti–Fe": 2.57, "Ti–Rh": 2.63}, "neighbours": {"Ti1": "8 Rh at 2.76 Å and 6 Ti (4 at 2.99 and 2 at 3.35 Å)", "Ti2": "8 Rh (4 at 2.63 and 4 at 2.67 Å) and 6 Ti (4 at 2.99, 1 at 3.30 and 1 at 3.35 Å)", "Ti3": "4 Fe at 2.57 Å, 4 Rh at 2.69 Å and 6 Ti (1 at 2.92, 4 at 2.99 and 1 at 3.30 Å)", "Fe": "8 Ti at 2.57 Å and 4 Fe at 2.99 Å", "Rh1": "8 Ti (4 at 2.63 and 4 at 2.76 Å) and 4 Rh at 2.99 Å", "Rh2": "8 Ti (4 at 2.67 and 4 at 2.69 Å) and 4 Rh at 2.99 Å"}, "shortest_distances_of_other_pairs_Å": {"Fe–Rh": 3.13}, "lowest_mixture_of_other_formulas": [{"formula": "TiRh", "space_group": "Cmcm", "share_of_atoms": 0.6, "formation_energy_eV_per_atom": -0.814, "structure_is_by_analogy": true}, {"formula": "Ti2FeRh", "space_group": "P4/mmm", "share_of_atoms": 0.4, "formation_energy_eV_per_atom": -0.559, "structure_is_from": "Alexandria"}], "energy_above_that_mixture_meV_per_atom": 17}, "structure": {"cell": {"a": 2.986, "c": 16.219}, "sites": [["Ti", "1a", 0, 0, 0], ["Ti", "2g", 0, 0, 0.2065], ["Ti", "2g", 0, 0, 0.41], ["Fe", "1d", 0.5, 0.5, 0.5], ["Rh", "2h", 0.5, 0.5, 0.1097], ["Rh", "2h", 0.5, 0.5, 0.3071]], "relaxed_in": "r²SCAN", "before_relaxation": {"source": "a calculated one from the Alexandria database", "space_group": "P4/mmm", "cell": {"a": 2.97, "c": 16.574}, "sites": [["Ti", "1a", 0, 0, 0], ["Ti", "2g", 0, 0, 0.2073], ["Ti", "2g", 0, 0, 0.4112], ["Fe", "1d", 0.5, 0.5, 0.5], ["Rh", "2h", 0.5, 0.5, 0.1055], ["Rh", "2h", 0.5, 0.5, 0.3099]]}}, "run_times": {"relaxation_and_ground_state": ["The learned potential PET-OMat, first guess at the structure, which DFT may not use (10 atoms): 12 s on 4 vCPUs (Intel Xeon).", "r²SCAN single point, 5 runs (10 atoms, spin-polarised): from 25 s (64 k-points) to 73 s (392 k-points, light settings) on 4 vCPUs, summing to 4.4 min.", "r²SCAN single point, 2 runs (20 atoms, spin-polarised, light settings): 13 s (200 k-points) and 21 s (196 k-points) on 16 vCPUs (AMD EPYC).", "r²SCAN relaxation, 5 runs (spin-polarised): from 22 s (10 atoms, 576 k-points, 5 steps) to 3.5 min (40 atoms, 288 k-points, 5 steps) on 16 vCPUs (AMD EPYC), summing to 6.1 min.", "r²SCAN single point, 6 runs (10 atoms): from 9 s (507 k-points, light settings) to 42 s (576 k-points, spin-polarised) on 4 vCPUs (AMD EPYC), summing to 2.3 min.", "r²SCAN single point, 12 runs (spin-polarised): from 10 s (10 atoms, 676 k-points, light settings) to 2.3 min (40 atoms, 128 k-points, light settings) on 16 vCPUs, summing to 9.2 min.", "r²SCAN single point with band energies (10 atoms, 1,152 k-points, bands at 169 k-points, spin-polarised): 25 s on 16 vCPUs (AMD EPYC).", "Together these used 4.8 vCPU-hours."]}}